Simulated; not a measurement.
{"formula": "Ag2Mo2O7", "space_group": "P2_1/c", "property": "electric field gradients and quadrupole couplings", "method": {"name": "r²SCAN", "program": "dft", "known_error": "In our tests on 74 crystals, 83 quadrupole couplings of various elements lay typically 10% from the measured ones, and within 25% four times in five, though small ones can be far off."}, "notes": ["The gradients are for atoms at rest. Vzz is the tensor's principal value of largest size. A coupling is the size of eQVzz/h, for the isotope's tabulated quadrupole moment Q (Stone, IAEA, INDC(NDS)-0833, 2021). A site's number counts its element's sites in the structure's order.", "The remaining notes are on the crystal's structure and ground state.", "r²SCAN puts Cu's and Ag's filled d levels too high, so such a compound's gap is typically 0.8 to 1.5 eV too narrow, and can close."], "caution": "Some of these results are doubtful; see the notes after them.", "values": {"sites": {"Ag1": {"Vzz_1e21_V_per_m2": 6.16, "asymmetry": 0.83}, "Ag2": {"Vzz_1e21_V_per_m2": 6.99, "asymmetry": 0.58}, "Mo1": {"Vzz_1e21_V_per_m2": 10.5, "asymmetry": 0.57, "isotope": "95Mo", "quadrupole_coupling_size_MHz": 5.6, "highest_NQR_line_MHz": 1.59}, "Mo2": {"Vzz_1e21_V_per_m2": 7.52, "asymmetry": 0.8, "isotope": "95Mo", "quadrupole_coupling_size_MHz": 4.0, "highest_NQR_line_MHz": 1.09}, "O1": {"Vzz_1e21_V_per_m2": -3.59, "asymmetry": 0.49, "Vzz_axis": "at 80° to its shortest bond (to Mo)", "isotope": "17O", "quadrupole_coupling_size_MHz": 2.22, "highest_NQR_line_MHz": 0.64}, "O2": {"Vzz_1e21_V_per_m2": -2.75, "asymmetry": 0.69, "Vzz_axis": "at 83° to its shortest bond (to Mo)", "isotope": "17O", "quadrupole_coupling_size_MHz": 1.7, "highest_NQR_line_MHz": 0.474}, "O3": {"Vzz_1e21_V_per_m2": 2.94, "asymmetry": 0.9, "Vzz_axis": "at 86° to its shortest bond (to Mo)", "isotope": "17O", "quadrupole_coupling_size_MHz": 1.82, "highest_NQR_line_MHz": 0.49}, "O4": {"Vzz_1e21_V_per_m2": 3.06, "asymmetry": 0.64, "Vzz_axis": "at 44° to its shortest bond (to Mo)", "isotope": "17O", "quadrupole_coupling_size_MHz": 1.89, "highest_NQR_line_MHz": 0.532}, "O5": {"Vzz_1e21_V_per_m2": 5.71, "asymmetry": 0.49, "Vzz_axis": "at 13° to its shortest bond (to Mo)", "isotope": "17O", "quadrupole_coupling_size_MHz": 3.54, "highest_NQR_line_MHz": 1.02}, "O6": {"Vzz_1e21_V_per_m2": 2.87, "asymmetry": 0.1, "Vzz_axis": "at 87° to its shortest bond (to Mo)", "isotope": "17O", "quadrupole_coupling_size_MHz": 1.78, "highest_NQR_line_MHz": 0.532}, "O7": {"Vzz_1e21_V_per_m2": 3.05, "asymmetry": 0.54, "Vzz_axis": "at 88° to its shortest bond (to Mo)", "isotope": "17O", "quadrupole_coupling_size_MHz": 1.89, "highest_NQR_line_MHz": 0.538}}}, "structure": {"cell": {"a": 6.1, "b": 13.152, "c": 7.904, "beta": 110.77}, "sites": [["Ag", "4e", 0.0374, 0.0931, 0.4046], ["Ag", "4e", 0.4245, 0.7284, 0.9721], ["Mo", "4e", 0.021, 0.1234, 0.8993], ["Mo", "4e", 0.4728, 0.0058, 0.1996], ["O", "4e", 0.0643, 0.6237, 0.8369], ["O", "4e", 0.1513, 0.0432, 0.1544], ["O", "4e", 0.1699, 0.2373, 0.9694], ["O", "4e", 0.2545, 0.6386, 0.5684], ["O", "4e", 0.3217, 0.0448, 0.9158], ["O", "4e", 0.3908, 0.6224, 0.2265], ["O", "4e", 0.439, 0.0705, 0.6089]], "relaxed_in": "r²SCAN", "starting_structure": "a calculated one from the Materials Project"}, "ground_state": {"method": "r²SCAN", "program": "dft", "energy_above_hull_meV_per_atom": 0, "magnetic_order": "none"}, "notes_on_the_results": {"notes": ["By Löwdin's projections, O1's p orbital along the axis of Vzz holds 1.65 electrons, and the two across it 1.57 each on average; O4's p orbital along the axis of Vzz holds 1.58 electrons, and the two across it 1.65 each on average; O5's p orbital along the axis of Vzz holds 1.55 electrons, and the two across it 1.71 each on average. These counts move charge from anions to cations, so they compare only between sites with like neighbours, and to about 0.03 electron. In our tests an imbalance of under 0.2 electron followed the gradient poorly.", "Where the asymmetry is near 1, Vzz's sign and axis say little."]}, "run_times": {"this_property": ["r²SCAN single point with electric field gradients (44 atoms, 90 k-points): 34 s on 16 vCPUs (AMD EPYC).", "r²SCAN single point (44 atoms, 90 k-points): 48 s on 16 vCPUs (AMD EPYC).", "Together these used 22 vCPU-minutes."]}}